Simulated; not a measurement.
{"formula": "Cd2TeSe", "space_group": "R3m", "property": "electronic permittivity and Born charges", "method": {"name": "HSE06 perturbation theory, with the ions held, on the structure from r²SCAN+rVV10", "program": "dft", "known_error": "In our tests of HSE06 on 19 crystals without moments, the electronic permittivity was typically 2% from the measured one, and at worst 35% too low."}, "notes": ["Those differ slightly, which adds to the error of any difference between the runs, and can by itself fail a check.", "The indices and the reflectance, at normal incidence, hold well below the gap and above the vibrations, and the polarisability is by Clausius and Mossotti's relation. A single permittivity is a mean over directions, and the single index and the reflectance follow from the mean electronic permittivity. The principal indices are listed lowest first, and the birefringence is their spread.", "Tensors have x along a and y in the plane of a and b, and a Born tensor is that of the atom at its site's listed position, with a row for each direction of the field. An element's sites are numbered in the structure's order.", "The structure's stability wasn't tested in HSE06.", "The values leave out spin–orbit coupling.", "The remaining notes are on the crystal's structure and ground state.", "Without spin–orbit coupling, a narrow gap in r²SCAN+rVV10 of a compound of Sb, Te, Hg or Tl can be too wide as well as too narrow.", "With spin–orbit coupling a gap in r²SCAN+rVV10 is usually too narrow, so it needn't be nearer the real one than the gap without."], "caution": "Some of these results are doubtful; see the notes after them.", "structure": {"cell": {"a": 4.462, "c": 21.862}, "sites": [["Cd", "3a", 0, 0, 0], ["Cd", "3a", 0, 0, 0.4894], ["Te", "3a", 0, 0, 0.6184], ["Se", "3a", 0, 0, 0.1207]], "relaxed_in": "r²SCAN+rVV10", "starting_structure": "a calculated one from the Alexandria database"}, "values": {"electronic_permittivity": 6.67, "refractive_index": 2.58, "principal_refractive_indices": [2.581, 2.581, 2.584], "birefringence": 0.003, "reflectance_below_the_gap": 0.195, "electronic_polarisability_Å3_per_formula_unit": 19.6, "electronic_permittivity_tensor": [[6.66, 0, 0], [0, 6.66, 0], [0, 0, 6.68]], "born_charges_e": [{"site": "Cd1", "mean": 2.16, "tensor": [[2.13, 0, 0], [0, 2.13, 0], [0, 0, 2.21]]}, {"site": "Cd2", "mean": 2.3, "tensor": [[2.32, 0, 0], [0, 2.32, 0], [0, 0, 2.25]]}, {"site": "Te", "mean": -2.07, "tensor": [[-2.05, 0, 0], [0, -2.05, 0], [0, 0, -2.12]]}, {"site": "Se", "mean": -2.38, "tensor": [[-2.4, 0, 0], [0, -2.4, 0], [0, 0, -2.35]]}]}, "ground_state": {"method": "r²SCAN+rVV10", "program": "dft", "energy_above_hull_meV_per_atom": 19, "magnetic_order": "none"}, "notes_on_the_results": {"notes": ["Where the gap without exact exchange is narrow or closed, as it is here, HSE06's electronic permittivity can be far off."]}, "run_times": {"this_property": ["HSE06 single point (4 atoms, 64 k-points): 12 s on 16 vCPUs (AMD EPYC).", "HSE06 DFPT permittivity and Born charges with their ground state (4 atoms, 64 k-points): 3.9 min on 16 vCPUs (AMD EPYC).", "HSE06 DFPT permittivity and Born charges with their ground state (4 atoms, 256 k-points, 864-point k-mesh for the field's response in a reduced basis, 2,048-point k-mesh for the sum of the electric susceptibility, 3×3×3 k-mesh for the exact exchange in that response): 7.0 min on 32 vCPUs (AMD EPYC).", "r²SCAN DFPT permittivity and Born charges with their ground state (4 atoms, 64 k-points): 65 s on 4 vCPUs (AMD EPYC).", "r²SCAN DFPT permittivity and Born charges with their ground state (4 atoms, 338 k-points, further k-points of its own for the field's response): 39 s on 16 vCPUs (AMD EPYC).", "Together these used 5.1 vCPU-hours."]}}